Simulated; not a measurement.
{"material": "amorphous W₆₃B₃₇", "nominal_atomic_percent": {"B": 37.0, "W": 63.0}, "how_its_cells_were_made": "The learned potential PET-MAD-S 1.6 cooled 6 melts of about 100 atoms (starting temperature 4500 K) at 120 K/ps, with its pressure corrected to DFT's, to 45% of their starting temperature, and then to 300 K in a few ps. VASP, in r²SCAN at one k-point, without spin, then relaxed each glass's atoms and volume at 0 K. So fast a quench leaves more disorder than a real glass has, and the composition may really crystallise or unmix.", "cell": "Number 2 of 6. One cell's values scatter about the glass's.", "atoms_in_the_cell": {"B": 38, "W": 64}, "structure": {"method": "A learned potential's quench, relaxed in r²SCAN by VASP.", "cubic_cell_side_angstrom": 10.836, "positions_angstrom": {"B": [[6.72, 8.65, 2.25], [10.53, 2.84, 5.76], [9.74, 9.69, 7.45], [6.6, 5.51, 0.61], [7.19, 8.71, 8.92], [10.46, 3.33, 10.04], [1.62, 6.8, 4.64], [3.6, 7.52, 10.68], [10.48, 10.21, 10.58], [9.09, 3.52, 8.86], [5.82, 0.72, 0.87], [0.32, 4.47, 0.41], [4.11, 5.45, 6.39], [0.78, 4.66, 9.42], [8.22, 3.21, 1.92], [4.12, 3.26, 3.61], [4.71, 6.71, 3.33], [4.49, 1.49, 3.94], [9.04, 9.78, 0.59], [2.12, 9.37, 2.02], [10.11, 1.29, 5.19], [3.76, 3.87, 0.17], [2.18, 6.29, 6.35], [9.31, 3.98, 6.2], [0.83, 6.26, 1.66], [4.83, 4.55, 7.81], [1.72, 3.11, 5.96], [2.23, 1.57, 5.27], [5.45, 0.13, 9.98], [6.26, 2.18, 7.51], [1.72, 2.04, 1.84], [0.48, 8.95, 7.99], [10.04, 0.2, 1.16], [1.13, 5.53, 3.42], [8.81, 8.17, 4.74], [10.29, 9.25, 4.36], [7.7, 0.64, 3.74], [6.99, 0.99, 10.4]], "W": [[4.65, 4.8, 2.03], [4.35, 2.81, 5.91], [7.13, 3.69, 6.08], [4.51, 2.73, 9.18], [0.21, 3.17, 7.88], [6.31, 3.14, 0.56], [8.84, 1.85, 6.99], [5.38, 7.34, 1.25], [8.68, 4.46, 0.06], [5.74, 10.58, 2.96], [4.89, 5.53, 9.95], [8.47, 5.88, 5.12], [7.34, 5.14, 2.66], [10.42, 2.48, 1.32], [10.63, 7.87, 6.14], [10.03, 4.79, 2.51], [4.02, 9.76, 0.97], [9.08, 1.54, 9.79], [8.25, 7.17, 1.31], [10.59, 0.39, 3.3], [6.3, 2.67, 3.35], [4.0, 1.96, 1.52], [5.71, 9.13, 6.3], [2.4, 1.52, 7.46], [10.39, 6.53, 10.58], [2.25, 5.72, 10.64], [6.64, 7.75, 4.25], [2.85, 4.83, 4.61], [1.88, 2.77, 10.24], [7.36, 10.73, 8.3], [9.43, 8.71, 9.45], [10.42, 7.14, 3.54], [9.13, 5.56, 7.9], [0.32, 5.05, 5.63], [0.39, 0.29, 8.72], [6.9, 3.97, 8.79], [2.73, 7.26, 2.34], [0.87, 2.74, 3.89], [6.13, 6.28, 7.16], [2.07, 4.17, 1.95], [0.84, 6.63, 8.2], [1.39, 0.22, 0.72], [7.36, 6.76, 9.67], [3.72, 10.73, 5.4], [0.54, 10.57, 6.09], [8.59, 9.46, 2.82], [4.86, 0.46, 7.78], [3.15, 0.25, 9.69], [3.56, 6.95, 8.08], [5.56, 5.12, 4.67], [2.56, 0.44, 3.2], [2.65, 9.33, 7.48], [8.02, 1.02, 1.6], [1.74, 8.61, 9.97], [1.74, 9.02, 4.24], [0.05, 8.63, 1.42], [3.83, 7.51, 5.24], [4.99, 8.72, 9.34], [8.59, 10.32, 5.51], [2.6, 4.35, 7.78], [8.92, 2.79, 4.08], [6.4, 0.99, 5.56], [8.08, 8.08, 6.98], [6.94, 9.54, 0.21]]}}, "density": {"method": "The volume that VASP's r²SCAN gave after the learned potential's quench.", "known_error": "Against 31 measured amorphous metals it was 3% high on average, and its root-mean-square error in a change was 9%.", "g_per_cm3": 15.9}, "resistivity": {"method": "Calculated by the Kubo–Greenwood formula, in r²SCAN without spin, by our plane-wave PAW DFT code, at 500 eV on a shifted 3×3×3 mesh. The formula's delta function is broadened to a half-width of 0.1 eV at 1/e of its height. The conductivity is averaged over the axes. The structure is VASP's relaxed one, with no thermal motion, so the temperature enters only by the Fermi function. Spin–orbit coupling, localisation beyond the cell, and a real sample's impurities, voids and surfaces are left out.", "known_error": "It narrowly missed our bar on 93 measured amorphous metals with under 40% of Mn, Fe and Co. It was about 10% low on average, and the root-mean-square error of the logarithm was 26% (32% among films), against 53% for one constant. By a split made afterwards, the 71 that are based on transition metals give 21% against 28%, with 83% of clearly different pairs in the right order, where our bar is 85%. All ten that measure over 300 µΩ cm came out at 0.4 to 0.7 of that. Only one of the 93 held nitrogen, and none was a boride or phosphide of an early transition metal.", "cautions": ["Some of these results are doubtful; see the notes after them."], "at_300_k_microohm_cm": 173.0, "at_other_broadenings_microohm_cm": {"0.05 eV": 178.0, "0.2 eV": 156.0, "0.4 eV": 149.0}, "notes_on_the_results": {"cautions": ["In this cell, the program found no broadening at which the conductivity is level at 300 K.", "Among the checked alloys that were calculated at 100 to 200 µΩ cm, one constant did as well as this method (22%), so a small difference from another such alloy may not be real."]}}, "density_of_states": {"method": "Our sums over the same levels, in r²SCAN without spin, by our plane-wave PAW DFT code, each broadened by exp(−x²/s²) with s = 0.15 eV, and counting both spins.", "known_error": "It wasn't checked against measurements. A measured Sommerfeld coefficient is larger than the bare one, by the electrons' coupling to vibrations and spins.", "at_the_fermi_level_per_ev_and_atom": 0.4}, "run_times": ["r²SCAN ground state and Kubo–Greenwood sums in our DFT code (102 atoms): 136 s on 16 vCPUs (AMD EPYC)."]}